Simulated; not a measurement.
{"material": "ZnO with Zr on 4.17% of the cation sites and compensating vacancies on 4.17% of the cation sites, stress-free", "series": ["ZnO with 2 X on cation sites and 2 cation vacancies, in a cell of 48 formula units, stress-free: the element X changes", "ZnO with n Zr on cation sites and n cation vacancies, in a cell of 48 formula units, stress-free: the number n changes"], "method": "Plane-wave PAW DFT in our DFT code, with static nuclei, in a neutral periodic cell of 48 formula units, Zn44Zr2O48. Structures were searched with the learned potential PET-MAD, which also proposed the steps, and relaxed on r²SCAN+rVV10's forces at the k-point (¼, ¼, ¼). Values in r²SCAN, PBEsol and LDA are each relaxed again in that functional, on its own lattice, and HSE06's are single points on the r²SCAN+rVV10 structures. Energies, gaps and charges are taken on four k-points that include Γ, after a search for lower electronic states, which also tries spin in the main method, and in the others if the gap is narrow. A gap is between the last filled and the first empty level there, a defect's included. The smooth cutoff is centred at 570 eV, or 510 eV in HSE06. The cell's size and c/a are free, and it keeps its hexagonal shape. The cations are in one fixed quasi-random arrangement. Coordinations are Hoppe's effective ones, with their weighted bond lengths. The dopants' and vacancies' sites aren't searched again in the reversed state, so it can differ in energy. Uniform reversal is a climbing elastic band on which the columns of atoms along c are held in step. The atoms are otherwise free. A barrier is its top over the starting state. That top wasn't tested for a second unstable direction, so a lower way may lie beside it. The polarisation is half the charge that a reversal moves along c, by Berry phases. Those phases, and the images' and the reversed state's energies, are at (¼, ¼, ¼). The steepest slope is the field along c at which the band's own path would run downhill throughout. Nothing is relaxed in a field, so it only estimates the intrinsic coercive field. Real films switch by nuclei and moving walls, at lower fields. The free path holds no atoms, and its barrier depends on the cell's size. It was searched with PET-MAD, on which its way between the saddles rests. The other methods have only the saddle that is highest in the main one.", "known_errors": ["The checks against measurements give mean differences, for r²SCAN+rVV10 unless another method is named. Our marks were set beforehand. A value's is in brackets, and changes between compositions or stresses have to be within 50% of their size, with 80% going the right way.", "The polarisation, against the remanent one of AlScN, AlBN, AlYN, AlGdN, GaScN and ZnMgO films: 7% off on 15 values (mark 10%); the changes are 37% off; 6 of 6 go the right way. This met our marks.", "The steepest slope of a uniform reversal's energy against its polarisation, in stress-free cells, against alloy films' coercive fields: 4.0 times as large on 9 values (mark 50%). This missed our marks. In clamped AlScN it's 6 times. Films switch by nuclei and moving walls.", "That slope's relative changes, against those of coercive fields: the changes are 39% off; 12 of 14 go the right way. This met our marks.", "Barriers have no measured values. Other dopants weren't checked, nor the effects of vacancies.", "VASP's r²SCAN+rVV10 differs by 1% on 6 barriers (of 228 meV per formula unit on average).", "In undoped crystals, on 24 barriers (of 409 meV per formula unit on average), the differences from the RPA are 3% for r²SCAN+rVV10, 4% for r²SCAN, 8% for PBEsol, 4% for LDA and 2% for HSE06.", "The free path is searched twice, the second time harder, and the lower sound one is kept. ", "Our DFT code warns that the Berry phases' mesh is coarse, but 2×2×4 k-points changed 7 polarisations by 0.2% at most.", "Another quasi-random arrangement of the dopants changed 12 uniform barriers by 4% on average, and 19 meV per formula unit at most."], "starting_state": {"r²SCAN+rVV10": {"a_A": 3.247, "c_A": 5.137, "c_over_a": 1.582, "mean_u": 0.3877, "least_and_most_buckling_of_a_column_A": [0.31, 0.64], "volume_per_cation_site_A3": 23.46, "by_element": {"Zn": {"coordination": 4.0, "bond_A": 1.965, "bader_charge_e": 1.29}, "Zr": {"coordination": 4.0, "bond_A": 1.987, "bader_charge_e": 2.55}, "O": {"coordination": 3.8, "bond_A": 1.967, "bader_charge_e": -1.29}}}, "gap_eV": {"r²SCAN+rVV10": 1.04, "HSE06": 2.29}}, "uniform_reversal": {"by the layered hexagonal structure": {"motion": "Each buckled layer flattens, and buckles the other way.", "barrier_meV_per_formula_unit": {"r²SCAN+rVV10": 74.5, "r²SCAN": 83.6, "PBEsol": 86.6, "LDA": 88.0, "HSE06": 90.2}, "polarisation_uC_per_cm2": {"r²SCAN+rVV10": 76.9, "r²SCAN": 76.7, "PBEsol": 77.7, "LDA": 80.1}, "steepest_slope_as_a_field_there_and_back_MV_per_cm": {"r²SCAN+rVV10": [12.0, 11.0], "r²SCAN": [13.3, 12.8], "PBEsol": [13.3, 13.3], "LDA": [13.6, 13.4]}, "reversed_state's_energy_meV_per_formula_unit": {"r²SCAN+rVV10": 17.1, "r²SCAN": 14.3, "PBEsol": 13.0, "LDA": 15.9}, "r²SCAN+rVV10": {"anions'_mean_travel_against_the_cations_A": 1.142, "effective_charge_of_an_anion_over_that_travel_e": -1.97, "images": {"charge_switched_uC_per_cm2": [0.0, 5.4, 12.8, 22.3, 35.8, 55.6, 84.8, 105.4, 121.9, 134.1, 142.5, 149.0, 153.9], "energy_meV_per_formula_unit": [0.0, 4.1, 15.6, 32.0, 50.7, 67.3, 74.7, 70.5, 58.6, 43.8, 30.5, 20.8, 17.1], "largest_force_left_eV_per_A": 0.03}}, "top": {"r²SCAN+rVV10": {"a_A": 3.418, "c_A": 4.484, "c_over_a": 1.312, "mean_u": 0.5068, "least_and_most_buckling_of_a_column_A": [-0.06, 0.18], "volume_per_cation_site_A3": 22.68, "by_element": {"Zn": {"coordination": 4.2, "bond_A": 2.012, "bader_charge_e": 1.31}, "Zr": {"coordination": 4.4, "bond_A": 2.011, "bader_charge_e": 2.56}, "O": {"coordination": 4.1, "bond_A": 2.013, "bader_charge_e": -1.31}}}, "gap_eV": {"r²SCAN+rVV10": 1.36, "HSE06": 2.64}}}}, "lowest_free_path_found": {"search": "PET-MAD relaxed 10 paths, towards 1 reversed state. The one that was kept, by its r²SCAN+rVV10 top, began as the route by the layered hexagonal structure, taken by single columns. It has 20 high summits in PET-MAD, of which r²SCAN+rVV10 refined 1.", "barrier_meV_per_formula_unit": {"r²SCAN+rVV10": 68.4, "r²SCAN": 61.4, "PBEsol": 58.4, "LDA": 67.8, "HSE06": 53.2}, "r²SCAN+rVV10": {"barrier_eV_per_cell": 3.28, "barrier_over_the_lowest_uniform_one": 0.92, "columns_at_the_top": {"under a fifth of the way": 10, "on their way": 2, "over four fifths of the way": 12}}, "top": {"r²SCAN+rVV10": {"a_A": 3.279, "c_A": 5.184, "c_over_a": 1.581, "mean_u": 0.5058, "least_and_most_buckling_of_a_column_A": [-0.63, 0.64], "volume_per_cation_site_A3": 24.14, "by_element": {"Zn": {"coordination": 3.9, "bond_A": 1.962, "bader_charge_e": 1.29}, "Zr": {"coordination": 3.9, "bond_A": 1.982, "bader_charge_e": 2.53}, "O": {"coordination": 3.7, "bond_A": 1.963, "bader_charge_e": -1.29}}}, "gap_eV": {"r²SCAN+rVV10": 1.12, "HSE06": 2.39}}}, "changes": {"from": "ZnO, stress-free", "the barrier to uniform reversal by the layered hexagonal structure, in meV per formula unit": {"r²SCAN+rVV10": -33.1, "r²SCAN": -35.2, "PBEsol": -35.1, "LDA": -36.4, "HSE06": -41.0, "methods_agree_on_the_sign": "yes"}, "the barrier on the lowest free path found, in meV per formula unit": {"r²SCAN+rVV10": 1.5, "r²SCAN": -0.5, "PBEsol": -1.4, "LDA": 0.6, "HSE06": -2.5, "methods_agree_on_the_sign": "too close to tell"}, "the polarisation that reverses by the layered hexagonal structure, in μC/cm²": {"r²SCAN+rVV10": -8.5, "r²SCAN": -8.2, "PBEsol": -7.9, "LDA": -8.2, "methods_agree_on_the_sign": "yes"}}, "r²SCAN+rVV10_structure_at_the_top_by_the_layered_hexagonal_structure": {"cell_A": [[10.253, 0.0, 0.0], [0.0, 11.839, 0.0], [0.0, 0.0, 8.967]], "fractional_positions": {"Zn": "0.9992 0.0028 0.9626; 0.1746 0.2462 0.9908; 0.0008 0.1667 0.2177; 0.1647 0.4192 0.2166; 0.9992 0.0025 0.4731; 0.1721 0.2510 0.4470; 0.0061 0.1700 0.7190; 0.1673 0.4119 0.7198; 0.0000 0.4971 0.9668; 0.1653 0.7498 0.9630; 0.0014 0.6649 0.2175; 0.1570 0.9123 0.2030; 0.0003 0.4973 0.4694; 0.1640 0.7503 0.4724; 0.0018 0.6634 0.7184; 0.1704 0.9201 0.7292; 0.3410 0.0036 0.9969; 0.4956 0.2463 0.9898; 0.4937 0.4168 0.2173; 0.5004 0.2512 0.4492; 0.3350 0.1676 0.7372; 0.4945 0.4120 0.7195; 0.3314 0.5004 0.9658; 0.4925 0.7563 0.9695; 0.3254 0.6665 0.2187; 0.3313 0.5015 0.4706; 0.4951 0.7550 0.4695; 0.3333 0.6670 0.7180; 0.5013 0.9218 0.7364; 0.6604 0.9990 0.9887; 0.8331 0.2462 0.9656; 0.6695 0.1674 0.2163; 0.8365 0.4105 0.2186; 0.6677 0.0006 0.4496; 0.8338 0.2451 0.4711; 0.6625 0.1657 0.7210; 0.8360 0.4127 0.7179; 0.6656 0.4929 0.9546; 0.8382 0.7537 0.9536; 0.8372 0.9227 0.2162; 0.6665 0.4920 0.4816; 0.8401 0.7547 0.4828; 0.6641 0.6673 0.7150; 0.8301 0.9237 0.7201", "Zr": "0.3393 0.0038 0.4385; 0.6677 0.6667 0.2213", "O": "0.0016 0.0010 0.2271; 0.1550 0.2581 0.2220; 0.0040 0.1673 0.4763; 0.1668 0.4182 0.4755; 0.0010 0.9999 0.7212; 0.1692 0.2503 0.7264; 0.0011 0.1666 0.9719; 0.1668 0.4175 0.9727; 0.9957 0.5021 0.2237; 0.1621 0.7490 0.2261; 0.9990 0.6652 0.4748; 0.1678 0.9173 0.4772; 0.9996 0.4988 0.7244; 0.1655 0.7504 0.7216; 0.9986 0.6659 0.9729; 0.1671 0.9166 0.9685; 0.3209 0.9887 0.2265; 0.5147 0.2581 0.2229; 0.3365 0.1693 0.4746; 0.4981 0.4197 0.4740; 0.3338 0.0000 0.7102; 0.5009 0.2514 0.7262; 0.3349 0.1631 0.9588; 0.4984 0.4193 0.9741; 0.3309 0.5022 0.2250; 0.4970 0.7367 0.2275; 0.3319 0.6696 0.4742; 0.5044 0.9171 0.4763; 0.3323 0.5017 0.7233; 0.5016 0.7483 0.7215; 0.3318 0.6680 0.9739; 0.4979 0.9163 0.9571; 0.6780 0.0046 0.2219; 0.8358 0.2490 0.2263; 0.6654 0.1660 0.4779; 0.8333 0.4152 0.4736; 0.6672 0.0009 0.7269; 0.8343 0.2488 0.7227; 0.6664 0.1665 0.9709; 0.8319 0.4158 0.9745; 0.6689 0.4987 0.2263; 0.8371 0.7538 0.2262; 0.6694 0.6666 0.4630; 0.8346 0.9169 0.4760; 0.6670 0.5017 0.7218; 0.8312 0.7487 0.7218; 0.6679 0.6666 0.9848; 0.8345 0.9159 0.9722"}}, "run_times": ["one route's r²SCAN+rVV10 relaxations and elastic bands in our DFT code, with starts and steps from PET-MAD (94 atoms): 950 s on 8 vCPUs (AMD EPYC 9755).", "a search for paths with PET-MAD, and its r²SCAN+rVV10 saddles in our DFT code, 2 runs (94 atoms): 2,923 to 4,471 s each on 16 vCPUs (AMD EPYC 9755, Intel Xeon 6975P-C).", "r²SCAN+rVV10 single points in our DFT code, with a search for lower electronic states and Bader charges (94 atoms): 3,153 s on 8 vCPUs (AMD EPYC 9755).", "the phases, bands and saddle relaxed again in r²SCAN, in our DFT code, with steps from PET-MAD (94 atoms): 558 s on 8 vCPUs (AMD EPYC 9755).", "r²SCAN single points in our DFT code, with a search for lower electronic states (94 atoms): 436 s on 8 vCPUs (AMD EPYC 9755).", "the phases, bands and saddle relaxed again in PBEsol, in our DFT code, with steps from PET-MAD (94 atoms): 507 s on 8 vCPUs (AMD EPYC 9755).", "PBEsol single points in our DFT code, with a search for lower electronic states (94 atoms): 393 s on 8 vCPUs (AMD EPYC 9755).", "the phases, bands and saddle relaxed again in LDA, in our DFT code, with steps from PET-MAD (94 atoms): 545 s on 8 vCPUs (AMD EPYC 9755).", "LDA single points in our DFT code, with a search for lower electronic states (94 atoms): 293 s on 8 vCPUs (AMD EPYC 9755).", "HSE06 single points in our DFT code, with a search for lower electronic states (94 atoms): 57 s on one H100.", "r²SCAN+rVV10 single points in our DFT code, with a search for lower electronic states and Berry phases (94 atoms): 789 s on 8 vCPUs (AMD EPYC 9755).", "r²SCAN single points in our DFT code, with a search for lower electronic states and Berry phases (94 atoms): 708 s on 8 vCPUs (AMD EPYC 9755).", "PBEsol single points in our DFT code, with a search for lower electronic states and Berry phases (94 atoms): 145 s on 8 vCPUs (AMD EPYC 9755).", "LDA single points in our DFT code, with a search for lower electronic states and Berry phases (94 atoms): 135 s on 8 vCPUs (AMD EPYC 9755)."]}